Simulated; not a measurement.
{"formula": "Ag2RuF6", "space_group": "C2/m", "property": "a calculation that gave no result", "of": {"calculation": "magnetocrystalline anisotropy", "settings": {"functional": "r2SCAN", "self-consistent": false}}, "method": {"name": "magnetocrystalline anisotropy, for the crystal as relaxed in r²SCAN", "program": "dft"}, "notes": ["The remaining notes are on the crystal's structure and ground state.", "r²SCAN can choose the wrong magnetic order, or give one to a crystal that really has none."], "caution": "The crystal's structure or ground state is in some doubt; see the notes after the results.", "structure": {"cell": {"a": 5.8, "b": 9.318, "c": 4.917, "beta": 94.96}, "sites": [["Ag", "4g", 0, 0.3472, 0], ["Ru", "2c", 0, 0, 0.5], ["F", "4i", 0.2637, 0, 0.2989], ["F", "8j", 0.1436, 0.1479, 0.7407]], "relaxed_in": "r²SCAN", "starting_structure": "a calculated one, made by putting other elements into a structure from the Materials Project or the Crystallography Open Database and relaxing it with the learned potential PET-OMat"}, "ground_state": {"method": "r²SCAN", "program": "dft", "energy_above_hull_meV_per_atom": 0, "magnetic_order": "antiferromagnetic", "kind_of_order_is_decided_in_this_method": false}, "notes_on_the_results": {"notes": ["The anisotropy is not settled, since second variation couldn't be solved, and self-consistent runs alone aren't made for an order of so low a symmetry. The finest k-mesh has 64 points, with a smearing of 0.05 eV.", "The remaining notes are on the crystal's structure and ground state.", "The magnetic order is undecided, since the lowest states are too close to rank with confidence.", "The gap depends on the order: in r²SCAN and on the same k-points, another state, with a net moment of 2.0 μB per formula unit, has a gap that is 0.12 eV narrower.", "Without a U, the gap in r²SCAN of a compound with moments on an open d shell can be several times too narrow.", "The ground state leaves out spin–orbit coupling, which is strong on Ru, and can change or remove the moments, and with them the order and any gap."]}, "run_times": {"this_calculation": ["r²SCAN single point with force-theorem magnetic anisotropy, stopped by an error (18 atoms, 64 k-points, spin-polarised): 56 s on 16 vCPUs (AMD EPYC).", "r²SCAN single point (18 atoms, 64 k-points, spin-polarised): 28 s on 16 vCPUs (AMD EPYC).", "pymatgen, Ewald sums of magnetic dipoles: 2 s on 4 vCPUs (AMD EPYC).", "Together these used 23 vCPU-minutes."]}}